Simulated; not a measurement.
{"formula": "BaPt2Sn", "space_group": "Pnma", "property": "relaxed structure and formation energy", "method": {"name": "r²SCAN", "program": "our DFT code", "known_error": "On alloys and other crystals with few anions or none in our tests, it missed measured formation enthalpies by 0.05 eV per atom and volumes by 1.5% on average. Its competing phases and elements may have used any of our builds. Put on one zero, their energies agreed within 0.13 meV per atom in nine of ten, but about one magnetic run in fifty ended in another state."}, "notes": ["A learned potential took the relaxation's first steps, and DFT finished it. No distortion of lower symmetry was looked for, except any that an order of spins or orbitals brings, so the crystal may be unstable against one.", "The values with spin–orbit coupling rest on a further run, with no atom moved. All the others leave it out. In our tests on six compounds, our DFT code and VASP differed by 0.01 eV per atom on average in the coupling's effect on the formation energy.", "The hull is built from a list of measured and predicted phases of these elements, in the same method. Most of those were relaxed by a learned potential and then loosely by DFT, which in a few left the potential's cell as it was.", "In our tests the cohesive energies of 22 transition metals missed by 0.4 eV per atom on average, and a compound carries its elements' errors in proportion.", "The states at the Fermi level are averaged over about 0.1 eV.", "A label such as Pt1 counts that element's sites, in the structure's order.", "The formation energy is relative to bcc Ba, fcc Pt and grey Sn.", "Our list of phases has no other structure of this formula, so none was compared.", "r²SCAN puts grey tin, the reference for Sn, about 0.1 eV per atom too far below white tin, the metal (against the real difference in Mehl et al., arXiv:2010.07168). So a metal's formation energy can be about 0.1 eV too high for each Sn atom, as our fit to measured intermetallics also finds, with a wide scatter. That changes its energy above the hull only where elemental Sn is a competing phase."], "values": {"formation_energy_eV_per_atom": -0.841, "energy_above_hull_meV_per_atom": 26, "cohesive_energy_eV_per_atom": 5.01, "band_gap_eV": 0.0, "states_at_fermi_level_per_eV_per_atom": 0.51, "unenhanced_sommerfeld_coefficient_mJ_per_K2_per_mol_of_atoms": 1.21, "density_g_per_cm3": 10.71, "volume_Å3_per_atom": 25.05, "magnetic_order": "none", "formation_energy_with_spin_orbit_eV_per_atom": -0.795, "band_gap_with_spin_orbit_eV": 0.0, "states_at_fermi_level_with_spin_orbit_per_eV_per_atom": 0.51, "dimensions_of_bonding": 3, "is_polar": false, "nearest_neighbours_Å": {"Pt–Sn": 2.63, "Ba–Pt": 3.34}, "neighbours": {"Ba": "9 Pt at 3.34 to 3.59 Å and 4 Sn (2 at 3.76 and 2 at 3.78 Å) [1 more Sn at 3.92 Å]", "Pt1": "2 Sn at 2.63 and 2.73 Å, 2 Pt at 2.80 Å and 5 Ba (2 at 3.35, 2 at 3.41 and 1 at 3.59 Å)", "Pt2": "3 Sn (2 at 2.69 and 1 at 2.70 Å), 2 Pt at 2.80 Å and 4 Ba (1 at 3.34, 2 at 3.48 and 1 at 3.59 Å)", "Sn": "5 Pt at 2.63 to 2.73 Å, 2 Sn at 3.38 Å and 4 Ba (2 at 3.76 and 2 at 3.78 Å) [1 more Ba at 3.92 Å]"}, "lowest_mixture_of_other_formulas": [{"formula": "BaPt2Sn2", "space_group": "P2_1/m", "share_of_atoms": 0.625, "formation_energy_eV_per_atom": -0.869, "structure_is_from": "OQMD"}, {"formula": "BaPt2", "space_group": "Fd-3m", "share_of_atoms": 0.375, "formation_energy_eV_per_atom": -0.863, "structure_is_from": "the Materials Project"}], "energy_above_that_mixture_meV_per_atom": 26}, "structure": {"cell": {"a": 8.036, "b": 4.443, "c": 11.225}, "sites": [["Ba", "4c", 0.1353, 0.25, 0.1288], ["Pt", "4c", 0.1654, 0.25, 0.8098], ["Pt", "4c", 0.194, 0.25, 0.4234], ["Sn", "4c", 0.4874, 0.25, 0.8871]], "relaxed_in": "r²SCAN", "before_relaxation": {"source": "a calculated one from the Alexandria database", "space_group": "Pnma", "cell": {"a": 8.128, "b": 4.474, "c": 11.299}, "sites": [["Ba", "4c", 0.1363, 0.25, 0.1287], ["Pt", "4c", 0.1654, 0.25, 0.8119], ["Pt", "4c", 0.1945, 0.25, 0.4236], ["Sn", "4c", 0.4889, 0.25, 0.8862]]}}, "notes_on_the_results": {"notes": ["The relaxed crystal is itself among the listed phases, one from Alexandria.", "No lower state came from starting with parallel spins."]}, "run_times": {"relaxation_and_ground_state": ["The learned potential PET-MAD, first guess at the structure, which DFT may not use (16 atoms): 15 s on 4 vCPUs (AMD EPYC).", "Our DFT code, r²SCAN single point, 2 runs (16 atoms): 20 s (96 k-points, light settings) and 24 s (30 k-points, spin-polarised) on 4 vCPUs (Intel Xeon).", "Our DFT code, r²SCAN single point, 3 runs (16 atoms): from 10 s to 35 s (both of those: 96 k-points, spin-polarised, light settings) on 16 vCPUs, summing to 55 s.", "Our DFT code, r²SCAN relaxation (16 atoms, 120 k-points, 6 steps): 30 s on 16 vCPUs (Intel Xeon).", "Our DFT code, r²SCAN single point with band energies (16 atoms, 120 k-points, bands at 135 k-points): 57 s on 16 vCPUs (Intel Xeon).", "Our DFT code, r²SCAN single point with density of states (16 atoms, 72 k-points, 576-point k-mesh for the density of states): 32 s on 16 vCPUs (Intel Xeon).", "Our DFT code, r²SCAN+SOC single point with density of states (16 atoms, 72 k-points, 576-point k-mesh for the density of states): 1.8 min on 16 vCPUs (Intel Xeon).", "Together these used 79 vCPU-minutes."]}}